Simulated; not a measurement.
{"property": "hyperfine couplings of a paramagnetic defect, as ESR and ENDOR would see them", "host": "orthorhombic Si₂N₂O", "formula": "Si2N2O", "defect": "Al on a site of Si next to an interstitial H", "symbol": "Al_Si–H_i", "charge": -1, "spin_S": "1/2", "method": "Every coupling is calculated by DFT, and not measured, in the plane-wave PAW program VASP 6.6.1 (a patched build), with the tensors as in Szász, Hornos, Marsman and Gali (Phys. Rev. B 88, 075202). Each is under its method's name: the screened hybrid HSE06; DD-PBE0, an unscreened hybrid with a share of 1/ε∞ = 0.311 of exact exchange (with ε∞ from r²SCAN in our DFT code); the meta-GGA r²SCAN; or the GGA PBEsol. With less exact exchange a trapped carrier tends to spread further. The cell has 160 sites, on r²SCAN's lattice from our DFT code, with the Γ point alone, a cutoff of 400 eV and the PAW files Al_GW, H, N, O and Si_GW. The starting structure and the spin came from an earlier search over sites, shapes and spins, in r²SCAN and HSE06 in our DFT code. HSE06 relaxed it at that spin, aiming at forces under 0.05 eV/Å. Each method was then made self-consistent at that one structure and spin, from HSE06's orbitals. The contact term includes VASP's perturbative term for the core's polarisation at N and O, which VASP finds with a GGA's potential in every method. It leaves out the frozen core's polarisation at Al and Si. The calculation is scalar-relativistic, with no spin–orbit coupling, and so has no g shift and no orbital term. It has no vibrations either. Nuclear spins, moments and abundances are from EasySpin's table, after Stone (IAEA INDC(NDS)-0658 and 0650).", "lab_check": "For nuclei other than transition-metal guests' own, the method passed its check against 73 measured couplings of 45 centres: HSE06's median error in a coupling's size was 7%, with 65 within 30%. DD-PBE0's was 7%, r²SCAN's 10% and PBEsol's 19%. HSE06's median error in 16 measured quadrupole couplings' sizes was 8%, and 58 of 71 centres had the point group of their source's model. Signs weren't checked, and many of the measured values were read from abstracts or from others' tables. Another 8 measured centres have no finished calculation.", "known_error": "In tests in HSE06 on a few centres, the largest coupling of the atom with the most spin changed by up to 7% in a cell twice as large (5 centres, in SiC, AlN, Si₃N₄ and HfO₂), by up to 3% with a higher cutoff and finer grids (9 centres), and by under 1% when relaxed further (10). In the first two of those tests, weaker couplings changed by up to 11% and 6%. All of those were at the Γ point. For five more centres in smaller cells of InGaZnO₄, In₂O₃ and ZnO, three of them at a mean-value point, the higher cutoff and finer grids changed none by over 4%. In narrower gaps the spin reaches further, and the errors are larger: for Se⁺ in Si, in PBEsol, 512 sites on a mesh changed the nearest Si's coupling by about 20%, and a weaker one by over a factor of two. Each PAW file was tested on a few small radicals or free ions, against all-electron X2C in PySCF in the same functional, with the coupling's operator by our own code. Each isotope below has VASP's error in a for the worst test with s-like spin, and for the worst with pure p or d spin, whose a comes from polarisation alone, where there was such a test. Those errors are percentages of the all-electron HSE06 value, and a positive one lies on the side away from zero. With p or d spin, much of r²SCAN's and PBEsol's difference from HSE06 in a is this error in the core's treatment, so b and the atoms' spins compare the functionals more fairly. The field gradients weren't tested in that way. Quadrupole couplings of B, Zn, Ga, Ge and In may be somewhat off. Searching 61 defects again, with three times the random moves, found a lower state at 7 of their 183 stable charges (4%).", "definitions": "Couplings are for H = S·A·I, with the state's whole spin S, and include the sign of the isotope's magnetic moment. The isotropic part a is the contact term. The axial part b is half of the dipolar principal value of largest size, so an axial tensor has a + 2b along its axis and a − b across it. At g = 2, 28.0 MHz splits a line by 1 mT. Vzz is the electric field gradient's principal value of largest size, and η is |Vxx − Vyy|/|Vzz|. In the methods other than HSE06, b and Vzz are from the principal values whose axes lie nearest to HSE06's. An atom's spin is the net spin, in electrons, of all the space that is nearer to it than to any other atom, so a vacancy's is shared among its neighbours. The parts by angular momentum are those within its PAW sphere, which misses much of a diffuse orbital and can take in some of a neighbour's. Places are in Å from the defect's middle. They and the axes are in the Cartesian frame of the primitive cell below. A small v is a vacancy.", "notes": ["In the search this charge was never the lowest, at any Fermi level in the gap, so it would be seen only out of equilibrium, as after light or irradiation.", "The quadrupole coupling of Al may be somewhat too small, through its PAW file."], "structure_in_HSE06": {"in_words": "One Al lies on a 4-fold site of Si, with 1 O at 1.71 Å and 3 N at 1.83 to 1.84 Å. One H lies between the sites, with 3 O at 2.39 to 2.82 Å, 2 N at 2.46 to 2.55 Å and 1 Si at 2.84 Å. Those two atoms are 3.29 Å apart.", "atoms_as_element_x_y_z_spin": ["Al -0.76 1.46 -0.02 0.00", "H 0.76 -1.46 0.02 0.85", "O 0.88 1.83 0.30 0.00", "N -1.15 1.28 -1.79 0.00", "N -1.82 2.72 0.77 0.00", "N -1.18 -0.14 0.77 0.04", "O 0.77 -3.84 0.24 0.03"]}, "spin_on_all_atoms_by_element": {"HSE06": {"Al": 0.0, "H": 0.85, "N": 0.1, "O": 0.05, "Si": 0.0}, "DD-PBE0": {"Al": 0.0, "H": 0.85, "N": 0.1, "O": 0.05, "Si": 0.0}, "r²SCAN": {"Al": 0.0, "H": 0.83, "N": 0.12, "O": 0.06, "Si": 0.0}, "PBEsol": {"Al": 0.0, "H": 0.81, "N": 0.12, "O": 0.06, "Si": 0.01}}, "isotopes": {"¹H": {"I": "1/2", "γ/2π_MHz/T": 42.577, "natural_abundance_percent": 99.9885, "tests_on_radicals": {"with s-like spin": {"all_electron_a_in_HSE06_MHz": 1440, "VASP's_error_percent": {"HSE06": 0, "r²SCAN": 1, "PBEsol": 0}}}}, "²⁷Al": {"I": "5/2", "γ/2π_MHz/T": 11.103, "Q_barn": 0.1466, "natural_abundance_percent": 100.0, "tests_on_radicals": {"with s-like spin": {"all_electron_a_in_HSE06_MHz": 640, "VASP's_error_percent": {"HSE06": -1, "r²SCAN": -5, "PBEsol": 0}}, "with pure p spin": {"all_electron_a_in_HSE06_MHz": -118, "VASP's_error_percent": {"HSE06": 4, "r²SCAN": 11, "PBEsol": -4}}, "VASP's_error_in_b_in_HSE06_percent": 0}}, "¹⁷O": {"I": "5/2", "γ/2π_MHz/T": -5.774, "Q_barn": -0.0256, "natural_abundance_percent": 0.038, "tests_on_radicals": {"with s-like spin": {"all_electron_a_in_HSE06_MHz": -275, "VASP's_error_percent": {"HSE06": 3, "r²SCAN": 15, "PBEsol": 6}}, "with pure p spin": {"all_electron_a_in_HSE06_MHz": -58.8, "VASP's_error_percent": {"HSE06": 5, "r²SCAN": 69, "PBEsol": 19}}, "VASP's_error_in_b_in_HSE06_percent": 2}}, "¹⁴N": {"I": "1", "γ/2π_MHz/T": 3.078, "Q_barn": 0.02044, "natural_abundance_percent": 99.632, "tests_on_radicals": {"with s-like spin": {"all_electron_a_in_HSE06_MHz": 127, "VASP's_error_percent": {"HSE06": 2, "r²SCAN": 13, "PBEsol": 5}}, "with pure p spin": {"all_electron_a_in_HSE06_MHz": 26.2, "VASP's_error_percent": {"HSE06": 6, "r²SCAN": 67, "PBEsol": 22}}, "VASP's_error_in_b_in_HSE06_percent": 3}}, "²⁹Si": {"I": "1/2", "γ/2π_MHz/T": -8.465, "natural_abundance_percent": 4.6832, "tests_on_radicals": {"with s-like spin": {"all_electron_a_in_HSE06_MHz": -416, "VASP's_error_percent": {"HSE06": 1, "r²SCAN": -5, "PBEsol": 2}}, "with pure p spin": {"all_electron_a_in_HSE06_MHz": -145, "VASP's_error_percent": {"HSE06": 3, "r²SCAN": -15, "PBEsol": 8}}, "VASP's_error_in_b_in_HSE06_percent": -1}}}, "about_the_shells": "No symmetry was imposed on the runs. The approximate point group has those of the crystal's operations that keep the nearby atoms within 0.07 Å (0.2 Å in a flexible network, if its bonds match), and the main spins and their couplings within 15%, in HSE06 or on a mesh if one was run. Spins and tensors are averaged over it, since the supercell and its k-point often have less symmetry than the defect. Where they split like nuclei by more than that, the group found is too low. A shell is the nuclei of one element that lie about as far from the defect's middle and whose principal values match within about 5% of the largest, by symmetry or by chance. Its values are their mean, and its place, neighbours and axis are those of one of them. Only the defect's own atoms, those with the most spin and the most strongly coupled are given, and none that lies nearly as close to the defect's image in the next cell. The values are for one frozen structure, whose spin can be gathered on fewer atoms than ESR finds. A real centre that hops or tunnels between like distortions shows their average, and one on another of the host's sites may differ.", "approximate_point_group": "C1", "shells": [{"nucleus": "¹H", "count": 1, "role": "the defect's own and the one with the most spin in HSE06", "place_Å": "0.76 -1.46 0.02", "neighbours": "2 O at 2.39 to 2.46 Å and 2 N at 2.46 to 2.55 Å", "spin_on_each_atom": {"HSE06": 0.848, "DD-PBE0": 0.851, "r²SCAN": 0.827, "PBEsol": 0.811}, "spin_in_its_sphere_in_HSE06": {"s": 0.377}, "isotropic_a_MHz": {"HSE06": 1409, "DD-PBE0": 1412, "r²SCAN": 1399, "PBEsol": 1302}, "axial_b_MHz": {"HSE06": -0.9, "DD-PBE0": -0.91, "r²SCAN": -0.88, "PBEsol": -0.85}, "principal_values_in_HSE06_MHz": [1410, 1409, 1407]}, {"nucleus": "²⁷Al", "count": 1, "role": "the defect's own", "place_Å": "-0.76 1.46 -0.02", "from_the_nearest_atom_with_the_most_spin_Å": 3.29, "neighbours": "1 O at 1.71 Å and 3 N at 1.83 to 1.84 Å", "spin_on_each_atom": {"HSE06": 0.0, "DD-PBE0": 0.0, "r²SCAN": 0.0, "PBEsol": 0.0}, "isotropic_a_MHz": {"HSE06": -1.25, "DD-PBE0": -1.3, "r²SCAN": -1.66, "PBEsol": -1.35}, "axial_b_MHz": {"HSE06": 0.47, "DD-PBE0": 0.47, "r²SCAN": 0.47, "PBEsol": 0.46}, "principal_values_in_HSE06_MHz": [-1.8, -1.64, -0.31], "axis_of_b_in_HSE06": "-0.48 0.88 -0.03", "quadrupole_coupling_eQVzz/h_MHz": {"HSE06": 2.56, "DD-PBE0": 2.56, "r²SCAN": 2.5, "PBEsol": 2.58}, "η_in_HSE06": 0.36}, {"nucleus": "¹⁷O", "count": 1, "place_Å": "0.77 -3.84 0.24", "from_the_nearest_atom_with_the_most_spin_Å": 2.39, "neighbours": "2 Si at 1.62 Å", "spin_on_each_atom": {"HSE06": 0.027, "DD-PBE0": 0.026, "r²SCAN": 0.03, "PBEsol": 0.031}, "spin_in_its_sphere_in_HSE06": {"s": 0.002, "p": 0.02}, "isotropic_a_MHz": {"HSE06": -20.8, "DD-PBE0": -21.0, "r²SCAN": -24.6, "PBEsol": -21.3}, "core's_part_of_a_in_HSE06_MHz": 3.31, "axial_b_MHz": {"HSE06": -4.74, "DD-PBE0": -4.72, "r²SCAN": -5.45, "PBEsol": -5.04}, "principal_values_in_HSE06_MHz": [-30.3, -16.1, -16.0], "axis_of_b_in_HSE06": "0.00 0.99 -0.17", "quadrupole_coupling_eQVzz/h_MHz": {"HSE06": -5.45, "DD-PBE0": -5.48, "r²SCAN": -5.2, "PBEsol": -5.1}, "η_in_HSE06": 0.16}, {"nucleus": "¹⁷O", "count": 1, "place_Å": "0.78 -0.57 -2.27", "from_the_nearest_atom_with_the_most_spin_Å": 2.46, "neighbours": "2 Si at 1.61 to 1.63 Å", "spin_on_each_atom": {"HSE06": 0.02, "DD-PBE0": 0.019, "r²SCAN": 0.021, "PBEsol": 0.023}, "spin_in_its_sphere_in_HSE06": {"s": 0.002, "p": 0.015}, "isotropic_a_MHz": {"HSE06": -15.4, "DD-PBE0": -15.6, "r²SCAN": -18.1, "PBEsol": -15.3}, "core's_part_of_a_in_HSE06_MHz": 2.36, "axial_b_MHz": {"HSE06": -3.51, "DD-PBE0": -3.51, "r²SCAN": -3.94, "PBEsol": -3.68}, "principal_values_in_HSE06_MHz": [-22.4, -11.9, -11.9], "axis_of_b_in_HSE06": "0.00 -0.32 0.95", "quadrupole_coupling_eQVzz/h_MHz": {"HSE06": -5.39, "DD-PBE0": -5.42, "r²SCAN": -5.14, "PBEsol": -5.05}, "η_in_HSE06": 0.01}, {"nucleus": "¹⁴N", "count": 1, "place_Å": "-1.18 -0.14 0.77", "from_the_nearest_atom_with_the_most_spin_Å": 2.46, "neighbours": "2 Si at 1.68 Å and 1 Al at 1.84 Å", "spin_on_each_atom": {"HSE06": 0.045, "DD-PBE0": 0.044, "r²SCAN": 0.054, "PBEsol": 0.053}, "spin_in_its_sphere_in_HSE06": {"s": 0.004, "p": 0.031}, "isotropic_a_MHz": {"HSE06": 8.84, "DD-PBE0": 9.05, "r²SCAN": 10.9, "PBEsol": 8.44}, "core's_part_of_a_in_HSE06_MHz": -2.37, "axial_b_MHz": {"HSE06": 2.68, "DD-PBE0": 2.67, "r²SCAN": 3.22, "PBEsol": 2.94}, "principal_values_in_HSE06_MHz": [14.2, 6.17, 6.15], "axis_of_b_in_HSE06": "0.82 -0.47 -0.32", "quadrupole_coupling_eQVzz/h_MHz": {"HSE06": -1.47, "DD-PBE0": -1.48, "r²SCAN": -1.32, "PBEsol": -1.29}, "η_in_HSE06": 0.94}, {"nucleus": "¹⁴N", "count": 1, "place_Å": "2.77 -0.07 0.75", "from_the_nearest_atom_with_the_most_spin_Å": 2.55, "neighbours": "3 Si at 1.71 to 1.74 Å", "spin_on_each_atom": {"HSE06": 0.031, "DD-PBE0": 0.031, "r²SCAN": 0.036, "PBEsol": 0.036}, "spin_in_its_sphere_in_HSE06": {"s": 0.002, "p": 0.021}, "isotropic_a_MHz": {"HSE06": 6.19, "DD-PBE0": 6.32, "r²SCAN": 7.54, "PBEsol": 6.05}, "core's_part_of_a_in_HSE06_MHz": -1.65, "axial_b_MHz": {"HSE06": 1.93, "DD-PBE0": 1.93, "r²SCAN": 2.24, "PBEsol": 2.06}, "principal_values_in_HSE06_MHz": [10.0, 4.26, 4.25], "axis_of_b_in_HSE06": "0.82 0.49 0.31", "quadrupole_coupling_eQVzz/h_MHz": {"HSE06": -2.17, "DD-PBE0": -2.19, "r²SCAN": -2.06, "PBEsol": -1.98}, "η_in_HSE06": 0.11}, {"nucleus": "²⁹Si", "count": 1, "place_Å": "3.64 -1.33 -0.02", "from_the_nearest_atom_with_the_most_spin_Å": 2.89, "neighbours": "1 O at 1.62 Å and 3 N at 1.71 to 1.73 Å", "spin_on_each_atom": {"HSE06": -0.001, "DD-PBE0": -0.001, "r²SCAN": -0.001, "PBEsol": 0.0}, "spin_in_its_sphere_in_HSE06": {"p": -0.001}, "isotropic_a_MHz": {"HSE06": -1.03, "DD-PBE0": -1.04, "r²SCAN": -1.26, "PBEsol": -0.73}, "axial_b_MHz": {"HSE06": -0.52, "DD-PBE0": -0.53, "r²SCAN": -0.54, "PBEsol": -0.54}, "principal_values_in_HSE06_MHz": [-2.08, -0.53, -0.49], "axis_of_b_in_HSE06": "1.00 0.05 -0.07"}, {"nucleus": "²⁹Si", "count": 1, "place_Å": "-0.81 -0.24 2.40", "from_the_nearest_atom_with_the_most_spin_Å": 3.1, "neighbours": "1 O at 1.64 Å and 3 N at 1.68 to 1.74 Å", "spin_on_each_atom": {"HSE06": 0.001, "DD-PBE0": 0.001, "r²SCAN": 0.001, "PBEsol": 0.002}, "spin_in_its_sphere_in_HSE06": {"d": 0.001}, "isotropic_a_MHz": {"HSE06": 1.28, "DD-PBE0": 1.38, "r²SCAN": 1.77, "PBEsol": 1.3}, "axial_b_MHz": {"HSE06": -0.54, "DD-PBE0": -0.54, "r²SCAN": -0.57, "PBEsol": -0.58}, "principal_values_in_HSE06_MHz": [1.98, 1.66, 0.19], "axis_of_b_in_HSE06": "0.68 -0.38 -0.63"}], "agreement_between_methods": {"about": "Each is against HSE06. The overlap is 1 − Σ|s − s′|/Σ(|s| + |s′|) over all atoms, and is 1 where their spins are the same. The counts and the mean are over the shells above that have a principal value of 5 MHz or more in HSE06, and the mean is of the changes' sizes, in the principal value whose axis lies nearest to that of HSE06's largest.", "DD-PBE0": {"overlap_of_the_atoms'_spins": 1.0, "shells_with_the_same_sign_of_a": "5 of 5", "same_strongest_shell": true, "mean_change_in_the_largest_principal_value_percent": 1}, "r²SCAN": {"overlap_of_the_atoms'_spins": 0.98, "shells_with_the_same_sign_of_a": "5 of 5", "same_strongest_shell": true, "mean_change_in_the_largest_principal_value_percent": 15}, "PBEsol": {"overlap_of_the_atoms'_spins": 0.96, "shells_with_the_same_sign_of_a": "5 of 5", "same_strongest_shell": true, "mean_change_in_the_largest_principal_value_percent": 3}}, "host_crystal": {"space_group": "Cmc2_1", "primitive_cell_Å": ["0.0000 0.0000 4.8559", "4.4423 2.7505 0.0000", "-4.4423 2.7505 0.0000"], "supercell_matrix": [[-2, 2, 1], [-2, -2, -1], [0, -2, 1]], "nearest_image_Å": 13.5}, "run_times": ["a rough start in PBEsol or PBEsol+U, an HSE06 relaxation, and the couplings in HSE06 and then in the three other methods, in VASP (161 atoms): 2,592 s on 16 vCPUs (Intel Xeon)."]}